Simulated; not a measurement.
{"reaction": "Ti(OSiMe3)4 → Ti(OSiMe3)3 + OSiMe3", "what": "Loss of OSiMe3 from tetrakis(trimethylsiloxo)titanium as a radical, in the gas", "ligands": {"OSiMe3": "trimethylsiloxo"}, "about": "Each species is calculated as one uncharged molecule in vacuum, in its lowest form found, whatever its form in a real solid, liquid or vapour. Molecules are chosen to fill series, and some have never been made.", "series": ["Loss of OSiMe3 from M(OSiMe3)4 as a radical, in the gas", "Loss of X from TiX4 as a radical, in the gas", "Loss of OSiMe3 from Ti(OSiMe3)Z3 as a radical, in the gas"], "method": {"program": "The DFT code, in Gaussian basis sets, with all electrons and scalar relativity (X2C).", "structures": "Shapes, conformers and spins were searched with the learned potential OrbMol-v2. The lowest few of each spin were then relaxed in PBE0-D3(BJ), which also gave the harmonic vibrations. That used x2c-TZVPPall on C and H, and the energies' basis on other atoms.", "energies": "Single points on those structures, each with a search for lower electronic states, in x2c-TZVPPall (quadruple zeta from K on) with added diffuse functions, and with no counterpoise correction. Open shells are unrestricted, and so is a singlet where that lowers it. Each species has the spin that is lowest in ωB97M-V, which is the main method. ωB97M(2) is a double hybrid. Its second-order term can fail badly for a partly filled d shell, above all in the first row.", "thermal_terms": "An ideal gas at 1 bar, of rigid rotors with PBE0-D3(BJ)'s unscaled harmonic vibrations. The entropy of modes under about 100 cm⁻¹ is damped by Grimme's formula. Only one conformer counts, so entropies and free energies of floppy molecules are rough. All the methods share these terms, and the spin–orbit shift.", "charges_and_bond_orders": "Intrinsic charges and spin populations come from the DFT code's own form of intrinsic atomic orbitals, and bond orders are Wiberg–Mayer indices in similar orbitals.", "spin_orbit_coupling": "Only degenerate radicals' first-order lowering is counted, from their PBE0 orbitals, or for a free atom from the DFT code's built-in PBE atom."}, "check_against_measurements": "This reaction counts as unchecked, as the check had too few cases like it. On 30 measured transition metals' bond enthalpies (nearly all to F, Cl or methyl, and none of them to Zr or Hf), ωB97M-V is off by a mean of 18 kJ/mol (4.8%), and passes the marks that were set beforehand.", "check_of_the_search": "Of 139 random reactions that were searched again, with 2.5 times the effort and other random starts, 0 of 263 species and 2 of 32 saddles came out over 4 kJ/mol lower. The largest fall in a barrier was 41 kJ/mol (13%). The reaction enthalpies moved by a mean of 0.1 kJ/mol (0.04%). That leaves out 1 whose repeat hadn't ended.", "products_less_reactants": {"enthalpy_at_298_K_kJ_per_mol": {"ωB97M-V": 475.8, "PBE0-D3(BJ)": 479.8, "r²SCAN-D4": 492.0, "ωB97M(2)": 493.2}, "agreement": "The 4 values agree on its sign. They span 17 kJ/mol, or 4% of ωB97M-V's.", "its_parts_kJ_per_mol": {"ωB97M-V electronic energy": 485.2, "spin–orbit shift": -0.7, "PBE0-D3(BJ) zero-point energy": -10.9, "heating to 298 K": 2.1}, "PBE0-D3(BJ)_entropy_at_298_K_J_per_mol_K": 243, "ωB97M-V_Gibbs_energy_at_1_bar_kJ_per_mol": {"298 K": 403, "500 K": 352, "700 K": 300}, "D3(BJ)_dispersion's_part_of_PBE0's_value_kJ_per_mol": 42.9}, "the_broken_bond_in_PBE0-D3(BJ)": {"ligand": "OSiMe3", "distances_Å": {"Ti–O": 1.796}, "bond_order": 0.95, "relaxed_force_constant_N_per_m": 368, "ligand's_intrinsic_charge_e": -0.38, "ligand's_Bader_charge_e": -0.59, "electronic_energy_to_part_the_unrelaxed_fragments_kJ_per_mol": 521, "their_relaxation_afterwards_kJ_per_mol": {"the rest": -27, "the ligand": -4}}, "ceilings_on_the_rate": {"method": "A rough ceiling, as no path was searched: the equilibrium constant, times the rate at which the two products would rejoin if every collision of hard spheres 5 Å across did so, and at most kT/h. A barrier to rejoining, a change of spin or the need to line up makes the real rate lower, perhaps by powers of ten. It's the forward rate alone, in the high-pressure limit, so a small molecule at a reactor's pressure can be far slower, and a surface far faster. The rates aren't checked against measurements, and an error of 10 kJ/mol changes one 8-fold at 300 °C. The methods share their entropies, whose error can be tenfold too, and isn't in the spread.", "200 °C": {"log10_of_the_rate_per_s": {"ωB97M-V": -29.9, "PBE0-D3(BJ)": -30.4, "r²SCAN-D4": -31.7, "ωB97M(2)": -31.8}, "spread_across_methods_in_powers_of_ten": 1.9, "in_ωB97M-V": {"set_by": "the products' parting", "ΔH_kJ_per_mol": 474, "log10_of_the_prefactor_of_exp(−ΔH/RT)_per_s": 22.4}}, "300 °C": {"log10_of_the_rate_per_s": {"ωB97M-V": -20.7, "PBE0-D3(BJ)": -21.1, "r²SCAN-D4": -22.2, "ωB97M(2)": -22.3}, "spread_across_methods_in_powers_of_ten": 1.6, "in_ωB97M-V": {"set_by": "the products' parting", "ΔH_kJ_per_mol": 473, "log10_of_the_prefactor_of_exp(−ΔH/RT)_per_s": 22.4}}, "400 °C": {"log10_of_the_rate_per_s": {"ωB97M-V": -14.3, "PBE0-D3(BJ)": -14.6, "r²SCAN-D4": -15.5, "ωB97M(2)": -15.6}, "spread_across_methods_in_powers_of_ten": 1.4, "in_ωB97M-V": {"set_by": "the products' parting", "ΔH_kJ_per_mol": 472, "log10_of_the_prefactor_of_exp(−ΔH/RT)_per_s": 22.4}}}, "species": [{"species": "Ti(OSiMe3)4", "name": "tetrakis(trimethylsiloxo)titanium", "formula": "C12H36O4Si4Ti", "spin": "singlet", "starts_relaxed": {"by the learned potential": 48, "by DFT, until clearly higher": 2}, "in_PBE0-D3(BJ)": {"bonds_to_the_centre": [{"ligand": "OSiMe3", "count": 4, "distances_Å": {"Ti–O": 1.794}, "bond_order": 0.95, "relaxed_force_constant_N_per_m": 370, "ligand's_intrinsic_charge_e": -0.39}], "angles_degrees": {"O–Ti–O": [107, 109, 110, 111]}, "centre's_charge_e": {"intrinsic": 1.55, "Bader": 2.36}, "dipole_moment_D": 1.51, "highest_filled_level_eV": -7.81, "orbital_gap_eV": 6.98, "zero_point_energy_kJ_per_mol": 1212.6, "entropy_at_298_K_J_per_mol_K": 937, "strongest_harmonic_infrared_bands_[cm⁻¹,km/mol]": [[858, 465], [867, 706], [940, 2543], [958, 869], [1272, 307]], "atoms_Å": "Ti 0.000 0.000 0.000; C 0.043 -2.069 3.513; Si -0.553 -2.669 1.847; C -2.419 -2.627 1.781; C 0.089 -4.384 1.498; O 0.035 -1.658 0.684; H -0.315 -2.716 4.317; H -0.320 -1.057 3.712; H 1.134 -2.051 3.558; H -2.785 -2.956 0.806; H -2.860 -3.274 2.543; H -2.784 -1.611 1.949; H 1.181 -4.399 1.515; H -0.235 -4.727 0.513; H -0.271 -5.099 2.241; C -2.112 1.541 3.528; Si -2.277 1.904 1.705; C -4.022 1.570 1.132; C -1.780 3.663 1.331; O -1.267 0.898 0.881; H -1.084 1.693 3.864; H -2.391 0.508 3.748; H -2.759 2.194 4.119; H -4.130 1.760 0.062; H -4.301 0.530 1.317; H -4.737 2.207 1.659; H -1.853 3.868 0.261; H -0.748 3.846 1.638; H -2.420 4.377 1.855; C -2.305 1.799 -2.870; Si -1.732 0.024 -2.760; C -3.088 -1.051 -2.055; C -1.195 -0.602 -4.433; O -0.433 -0.038 -1.743; H -3.181 1.896 -3.516; H -1.516 2.438 -3.272; H -2.572 2.178 -1.881; H -3.976 -1.043 -2.691; H -2.751 -2.086 -1.962; H -3.382 -0.702 -1.062; H -0.840 -1.632 -4.366; H -0.383 0.009 -4.833; H -2.023 -0.575 -5.146; C 3.918 2.388 0.637; Si 2.814 1.059 1.337; C 2.065 1.614 2.958; C 3.755 -0.536 1.573; O 1.591 0.787 0.264; H 3.363 3.317 0.488; H 4.328 2.083 -0.328; H 4.754 2.599 1.309; H 2.839 1.841 3.695; H 1.461 2.514 2.818; H 1.423 0.836 3.377; H 4.209 -0.862 0.635; H 3.083 -1.329 1.910; H 4.550 -0.426 2.314"}}, {"species": "Ti(OSiMe3)3", "name": "tris(trimethylsiloxo)titanium", "formula": "C9H27O3Si3Ti", "spin": "doublet", "⟨S²⟩_in_ωB97M-V": 0.752, "starts_relaxed": {"by the learned potential": 48, "by DFT, until clearly higher": 2}, "in_PBE0-D3(BJ)": {"bonds_to_the_centre": [{"ligand": "OSiMe3", "count": 3, "distances_Å": {"Ti–O": 1.806}, "bond_order": 0.92, "relaxed_force_constant_N_per_m": 373, "ligand's_intrinsic_charge_e": -0.44}], "angles_degrees": {"O–Ti–O": [119, 120, 121]}, "centre's_charge_e": {"intrinsic": 1.32, "Bader": 1.95}, "centre's_intrinsic_spin_population": 1.06, "dipole_moment_D": 0.29, "highest_filled_level_eV": -5.57, "orbital_gap_eV": 4.4, "zero_point_energy_kJ_per_mol": 906.4, "entropy_at_298_K_J_per_mol_K": 813, "strongest_harmonic_infrared_bands_[cm⁻¹,km/mol]": [[859, 536], [865, 505], [979, 3088], [1273, 361], [3130, 202]], "atoms_Å": "Ti 0.000 0.000 0.000; C -0.047 -1.680 -4.119; Si 0.948 -2.054 -2.584; C 2.776 -1.936 -2.947; C 0.524 -3.754 -1.935; O 0.570 -0.941 -1.433; H -1.118 -1.732 -3.911; H 0.175 -0.678 -4.492; H 0.175 -2.393 -4.917; H 3.075 -2.658 -3.711; H 3.365 -2.134 -2.049; H 3.037 -0.938 -3.306; H 1.085 -3.973 -1.023; H -0.541 -3.826 -1.699; H 0.759 -4.529 -2.667; C -3.389 -0.970 2.773; Si -1.834 -1.853 2.238; C -2.259 -3.389 1.264; C -0.789 -2.293 3.722; O -0.965 -0.843 1.272; H -3.148 -0.056 3.321; H -3.997 -0.693 1.909; H -3.999 -1.602 3.423; H -2.839 -4.093 1.867; H -1.354 -3.901 0.929; H -2.850 -3.139 0.380; H -1.327 -2.963 4.397; H 0.132 -2.795 3.415; H -0.514 -1.398 4.284; C 2.560 3.574 0.470; Si 0.711 3.363 0.319; C 0.075 4.252 -1.196; C -0.144 4.001 1.852; O 0.382 1.759 0.157; H 2.830 4.628 0.575; H 3.070 3.183 -0.413; H 2.943 3.041 1.343; H 0.554 3.869 -2.100; H -1.003 4.117 -1.303; H 0.276 5.324 -1.137; H 0.207 3.472 2.741; H 0.048 5.067 1.997; H -1.225 3.861 1.782"}}, {"species": "OSiMe3", "name": "trimethylsiloxyl radical", "formula": "C3H9OSi", "smiles": "C[Si](C)(C)[O]", "spin": "doublet", "⟨S²⟩_in_ωB97M-V": 0.754}], "run_times": ["search over shapes, conformers and spins, with the learned potential OrbMol-v2, 3 runs (14 to 57 atoms): 21 to 769 s each on 4 vCPUs (AMD EPYC).", "PBE0-D3(BJ) relaxations and vibrations, in the DFT code (57 atoms): 1,326 s on 32 vCPUs (Intel Xeon).", "single points in four functionals, with PBE0's charges and bond orders, in the DFT code (57 atoms): 1,056 s on 32 vCPUs (Intel Xeon).", "PBE0-D3(BJ) relaxations and vibrations, in the DFT code (43 atoms): 5,845 s on 16 vCPUs (AMD EPYC).", "single points in four functionals, with PBE0's charges and bond orders, in the DFT code (43 atoms): 742 s on 16 vCPUs (AMD EPYC).", "PBE0-D3(BJ) relaxations and vibrations, in the DFT code (14 atoms): 65 s on 4 vCPUs (AMD EPYC).", "single points in four functionals, with PBE0's charges and bond orders, in the DFT code (14 atoms): 90 s on 4 vCPUs (AMD EPYC).", "PBE0-D3(BJ) single points of the two unrelaxed fragments, in the DFT code (43 atoms): 64 s on 16 vCPUs (AMD EPYC)."]}